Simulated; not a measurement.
{"formula": "Sr2SiSe2S2", "space_group": "P2_1/m", "property": "electric field gradients and quadrupole couplings", "method": {"name": "r²SCAN+rVV10", "program": "dft", "known_error": "In our tests on 74 crystals, 83 quadrupole couplings of various elements lay typically 10% from the measured ones, and within 25% four times in five, though small ones can be far off."}, "notes": ["The gradients are for atoms at rest. Vzz is the tensor's principal value of largest size. A coupling is the size of eQVzz/h, for the isotope's tabulated quadrupole moment Q (Stone, IAEA, INDC(NDS)-0833, 2021). A site's number counts its element's sites in the structure's order.", "The remaining notes are on the crystal's structure and ground state.", "The gap in r²SCAN+rVV10 is typically 20 to 30% too narrow, by our tests."], "values": {"sites": {"Sr1": {"Vzz_1e21_V_per_m2": -3.6, "asymmetry": 0.24, "isotope": "87Sr", "quadrupole_coupling_size_MHz": 26.6, "highest_NQR_line_MHz": 4.41}, "Sr2": {"Vzz_1e21_V_per_m2": 2.41, "asymmetry": 0.74, "isotope": "87Sr", "quadrupole_coupling_size_MHz": 17.8, "highest_NQR_line_MHz": 2.83}, "Si": {"Vzz_1e21_V_per_m2": 0.94, "asymmetry": 0.48}, "Se1": {"Vzz_1e21_V_per_m2": 25.2, "asymmetry": 0.17}, "Se2": {"Vzz_1e21_V_per_m2": 25.9, "asymmetry": 0.12}, "S": {"Vzz_1e21_V_per_m2": 9.14, "asymmetry": 0.07, "Vzz_axis": "towards a neighbouring Si", "isotope": "33S", "quadrupole_coupling_size_MHz": 15.3, "highest_NQR_line_MHz": 7.68}}}, "structure": {"cell": {"a": 6.773, "b": 6.647, "c": 8.355, "beta": 108.03}, "sites": [["Sr", "2e", 0.219, 0.25, 0.0514], ["Sr", "2e", 0.2517, 0.25, 0.5631], ["Si", "2e", 0.7838, 0.25, 0.2013], ["Se", "2e", 0.591, 0.25, 0.3802], ["Se", "2e", 0.6127, 0.25, 0.9221], ["S", "4f", 0.0112, 0.5011, 0.7425]], "relaxed_in": "r²SCAN+rVV10", "starting_structure": "a guess, made by putting other elements into another crystal's structure, and relaxing or resizing it with learned potentials"}, "ground_state": {"method": "r²SCAN+rVV10", "program": "dft", "energy_above_hull_meV_per_atom": 0, "magnetic_order": "none"}, "notes_on_the_results": {"notes": ["Among the atoms of S, Vzz lies along 2 different directions.", "By Löwdin's projections, S's p orbital along the axis of Vzz holds 1.37 electrons, and the two across it 1.67 each on average. These counts move charge from anions to cations, so they compare only between sites with like neighbours, and to about 0.03 electron. In our tests such counts followed large changes of a gradient, but not always those of about 10%."]}, "run_times": {"this_property": ["r²SCAN+rVV10 single point with electric field gradients (14 atoms, 120 k-points): 11 s on 16 vCPUs (AMD EPYC).", "r²SCAN+rVV10 single point (14 atoms, 120 k-points): 13 s on 16 vCPUs (AMD EPYC).", "Together these used 6.4 vCPU-minutes."]}}